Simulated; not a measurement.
{"formula": "LiInSnF6", "space_group": "P-31c", "property": "Mössbauer parameters", "of": {"nucleus": "119Sn"}, "method": {"name": "r²SCAN", "program": "dft", "known_error": "In our tests its isomer shifts missed 27 measured ones by 0.12 mm/s on average, and its splittings were typically a quarter off, and too large for tin(II)."}, "notes": ["The parameters are for atoms at rest. Velocities are for the γ ray of 23.87 keV. The splitting has the sign of eQVzz, for the excited level's tabulated quadrupole moment Q of −132 mb (Stone, IAEA, INDC(NDS)-0833, 2021).", "The isomer shift is against CaSnO₃ or SnO₂, from the density at the nucleus by a straight line that is fitted to the measured shifts of 27 sites. How well it ranks similar crystals hasn't been tested.", "Spin–orbit coupling is left out, which can move the gradients at and beside In and Sn. In our tests it moved some heavy elements' by next to nothing, and Bi's in Bi₂Se₃ by over half.", "The remaining notes are on the crystal's structure and ground state.", "The gap of a halide in r²SCAN is typically 25 to 35% too narrow, by our tests."], "structure": {"cell": {"a": 5.368, "c": 10.318}, "sites": [["Li", "2c", "1/3", "2/3", 0.25], ["In", "2d", "2/3", "1/3", 0.25], ["Sn", "2b", 0, 0, 0], ["F", "12i", 0.0061, 0.3617, 0.1407]], "relaxed_in": "r²SCAN", "starting_structure": "a calculated one from the Alexandria database"}, "values": {"sites": {"Sn": {"isomer_shift_mm_per_s": 4.59, "quadrupole_splitting_mm_per_s": 0.15, "Vzz_1e21_V_per_m2": -1.84, "asymmetry": 0, "Vzz_axis": "along c"}}}, "ground_state": {"method": "r²SCAN", "program": "dft", "energy_above_hull_meV_per_atom": 57, "magnetic_order": "none"}, "notes_on_the_results": {"notes": ["By Löwdin's projections, Sn's valence shell holds 1.88 s and 0.82 p electrons, of which the p orbital along the axis of Vzz holds 0.29 electrons, and the two across it 0.27 each on average. These counts move charge from anions to cations, so they compare only between sites with like neighbours, and to about 0.03 electron. In our tests an imbalance of under 0.2 electron followed the gradient poorly. In a few test crystals an s electron was worth about +3.6 mm/s of shift, and a p electron −0.4."]}, "run_times": {"this_property": ["r²SCAN single point with electric field gradients (18 atoms, 196 k-points): 15 s on 4 vCPUs (Intel Xeon).", "r²SCAN single point (18 atoms, 196 k-points): 25 s on 4 vCPUs (Intel Xeon).", "Together these used 2.7 vCPU-minutes."]}}